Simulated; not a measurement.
{"material": "amorphous SiO₂/largely crystalline HfO₂ with an oxide layer of 75% Sr and 25% Ca", "family": "dipole layers between amorphous silica and largely crystalline hafnia", "design": {"dopant": "Sr", "codopant": "Ca", "share": 25}, "added_cations_1e14_per_cm2": {"Ca": 1.81, "Sr": 5.44}, "method": "Learned potentials made this structure. NEP89 quenched the two films, and PET-MAD relaxed them, and then, with every mass set to 25 u, melted the middle of the stack at 5000 K, held it at 3200 K for 4.5 ps, cooled it to 1400 K in 9 ps and then to 100 K, and relaxed it. r²SCAN at 500 eV (PAW, Γ point, dipole correction) then relaxed it for up to 12 steps, towards 0.12 eV/Å. Atoms tagged 0 stayed where the potentials put them, and those tagged 2 moved as one body. The undoped stacks' and crystalline oxides' values were calculated beforehand in the DFT code, with the same PAW files. A threshold shift is the vacuum step of a blank, which is the same stack with a layer of HfO₂, less this stack's.", "check_against_measurements": "This method missed its check: for six elements, differences between mean shifts were 0.32 V off, where 0.25 was allowed and predicting no change gives 0.44. That supports a large change's direction, and not its size. The other quantities are unchecked. No measured shift was compared for Ca. Measured with Sr alone, in other stacks: the most negative of five caps of unknown dose (Kirsch et al., Applied Physics Letters, 2008), whose shifts were 0.25 to 0.6 V in size (Sivasubramani et al., VLSI Symposium 2007).", "limits": "There is no silicon channel, gate metal or fixed charge, and the layer was put at the interface by hand. The potentials have no explicit long-range electrostatics. PET-MAD's energies favour large dipoles more than r²SCAN's do, so it probably exaggerates differences between layers. The slab's free faces can set its gap. The melt's height is fixed by an assumed volume for each oxide, which the added thickness mostly repeats.", "note": "This is one small glass. Its step scatters from glass to glass by 0.6 to 1.2 V, depending on the layer, so only the mean of many is a prediction. A state's shares are as the DFT code divides it among the atoms, and another division would give other shares.", "zero_of_the_shifts": "The blank only adds HfO₂ to HfO₂, which should shift nothing, yet its vacuum step lies 0.26 ± 0.05 V from that of the stack with no layer, for an unknown cause. So the zero of these shifts is unsure by about that much, and those from the blank were mostly more negative than the measured ones.", "threshold_shift_of_all_cells_V": {"mean": -1.085, "standard_error": 0.088, "cells": 127, "mean_from_the_stack_with_no_layer": -0.816}, "r2SCAN": {"vacuum_step_hafnia_less_silica_eV": 0.741, "slab_gap_eV": 3.039, "highest_filled_state_shares": {"O": 0.95, "Si": 0.0, "Hf": 0.05, "Sr": 0.0, "Ca": 0.0}, "lowest_empty_state_shares": {"O": 0.6, "Si": 0.37, "Hf": 0.0, "Sr": 0.02, "Ca": 0.0}, "threshold_shift_V": -2.007, "largest_force_left_eV_per_angstrom": 0.26, "dopants": {"Ca": {"effective_coordination_number": 5.06, "oxygen_bond_angstrom": 2.376, "share_of_its_oxygens_on_Si": 0.36, "share_of_its_oxygens_on_Hf": 0.82}, "Sr": {"effective_coordination_number": 5.59, "oxygen_bond_angstrom": 2.571, "share_of_its_oxygens_on_Si": 0.76, "share_of_its_oxygens_on_Hf": 0.48}}, "Si_O_Si_bridges": 40, "oxygens_on_one_Si": 16, "O_O_bonds": 0}, "structure_from_the_learned_potentials": {"cell_angstrom": [10.5, 10.5, 29.0], "elements": "O O Si O O O O O O Si Si O Si Si Si O O O Si O O O Si O O O Si Si O O Si O O O Si O Si O O Si O O O O O Si O Si O Si Si O O Si Si Si O O O O O Si O O O O Si Si O O O O Hf O O Hf Hf O O Hf O O O Hf O O O O O O O O O Hf O O O Hf Hf O O Hf O Hf O O Hf O Hf O Hf O O O Hf O Hf Hf O O O O O Hf Hf O Hf Hf Hf Hf O O O O O O Hf O O O O Hf O O O Sr O Sr Sr Ca O O Sr Sr Ca O O O Sr O", "tags": "0111101110000010111110111110000101101110001000100110001101101110110101012112212111112221121122221122211112222121211112222211211211111122112222221111111111111111", "positions_angstrom": [[4.499, 5.243, 8.098], [2.475, 10.045, 12.121], [4.13, 4.129, 12.013], [6.567, 8.772, 16.963], [9.61, 2.531, 14.583], [5.368, 9.921, 7.927], [2.831, 3.11, 12.25], [9.142, 0.407, 10.444], [0.948, 4.85, 11.798], [0.792, 3.009, 8.748], [7.914, 2.068, 6.474], [8.447, 5.785, 8.607], [2.76, 0.124, 5.733], [0.438, 2.083, 5.963], [7.946, 6.608, 9.947], [2.792, 8.955, 5.32], [3.32, 6.534, 18.472], [8.724, 6.03, 11.198], [1.391, 3.367, 11.474], [1.844, 2.932, 9.948], [10.407, 8.976, 11.56], [0.823, 3.657, 5.578], [3.494, 8.966, 11.303], [6.074, 1.234, 9.928], [7.697, 9.299, 12.024], [7.945, 2.618, 11.276], [0.084, 1.259, 14.679], [3.788, 9.513, 8.121], [1.086, 4.467, 8.029], [6.609, 2.054, 5.468], [2.963, 7.455, 6.151], [6.236, 3.84, 9.651], [4.731, 3.863, 5.843], [4.302, 5.044, 13.31], [5.3, 5.176, 9.536], [4.02, 1.155, 5.315], [0.686, 5.83, 16.567], [6.287, 6.454, 9.856], [4.952, 8.945, 12.1], [8.201, 5.135, 7.15], [9.337, 1.757, 5.72], [6.716, 5.608, 6.581], [0.035, 2.461, 11.752], [8.079, 3.522, 7.178], [2.84, 0.066, 7.352], [6.01, 0.874, 8.343], [6.586, 9.175, 14.323], [5.057, 2.26, 6.001], [9.622, 5.495, 6.38], [9.352, 1.995, 10.706], [6.393, 2.62, 10.736], [3.342, 8.028, 7.628], [1.396, 0.926, 5.273], [5.08, 5.308, 6.568], [0.967, 9.623, 12.724], [5.815, 9.598, 15.738], [7.493, 1.018, 7.664], [0.336, 0.513, 13.226], [5.388, 3.084, 11.939], [1.676, 6.366, 6.168], [4.105, 4.991, 10.641], [6.29, 9.723, 12.775], [9.794, 2.833, 9.388], [4.261, 6.503, 5.77], [3.566, 9.503, 9.749], [8.532, 8.21, 9.825], [0.707, 5.04, 6.517], [8.898, 9.361, 10.957], [0.707, 1.94, 7.545], [9.902, 0.142, 15.644], [5.08, 1.998, 7.614], [5.967, 0.752, 12.806], [8.995, 4.645, 22.188], [1.994, 10.304, 20.099], [8.893, 10.044, 20.149], [3.744, 2.058, 23.293], [7.244, 2.059, 23.295], [5.569, 4.826, 20.1], [5.493, 6.007, 23.668], [2.365, 2.769, 16.792], [1.112, 2.137, 18.374], [5.67, 9.894, 20.107], [5.93, 7.432, 19.131], [5.399, 4.665, 15.006], [0.24, 8.782, 21.912], [8.996, 3.203, 23.717], [3.743, 8.781, 21.909], [6.64, 3.278, 15.948], [7.284, 5.194, 14.522], [3.748, 6.059, 21.71], [3.884, 3.734, 17.958], [3.792, 9.155, 18.248], [7.238, 8.78, 21.91], [8.988, 9.894, 22.195], [7.242, 6.061, 21.71], [8.989, 0.759, 23.668], [1.81, 4.445, 20.038], [10.428, 3.819, 19.032], [5.491, 9.897, 22.198], [7.248, 3.531, 21.902], [1.993, 3.2, 23.711], [0.162, 0.516, 19.483], [7.508, 0.453, 18.227], [7.282, 5.863, 19.481], [8.942, 4.782, 20.064], [0.244, 6.061, 21.708], [5.496, 4.647, 22.187], [5.492, 0.762, 23.674], [0.24, 7.304, 23.298], [9.806, 5.766, 15.603], [3.742, 7.305, 23.298], [1.612, 4.533, 16.269], [8.988, 8.449, 23.722], [1.061, 8.597, 13.931], [8.206, 4.631, 16.355], [0.18, 9.504, 18.232], [7.26, 9.074, 19.085], [0.242, 2.058, 23.292], [1.991, 6.005, 23.664], [3.746, 3.529, 21.9], [1.992, 0.758, 23.665], [0.24, 0.81, 21.709], [8.484, 7.515, 19.385], [7.356, 1.744, 19.705], [7.238, 7.305, 23.299], [5.864, 0.697, 15.989], [4.728, 7.572, 17.53], [1.991, 9.892, 22.193], [5.339, 2.355, 17.361], [3.898, 0.244, 19.423], [3.517, 1.161, 17.548], [9.355, 2.169, 19.722], [7.275, 5.837, 17.482], [1.352, 7.252, 16.202], [3.75, 0.81, 21.711], [1.992, 8.448, 23.721], [3.652, 4.977, 19.489], [7.026, 3.156, 18.356], [7.239, 0.811, 21.712], [0.244, 3.53, 21.898], [5.489, 8.452, 23.727], [1.996, 4.644, 22.187], [8.992, 6.007, 23.666], [5.494, 3.205, 23.713], [1.626, 1.532, 15.281], [0.738, 6.737, 10.473], [4.693, 6.201, 15.934], [1.972, 9.681, 16.642], [3.033, 7.139, 14.205], [0.192, 7.515, 19.592], [2.748, 7.573, 11.488], [9.502, 3.459, 17.285], [9.508, 8.288, 15.507], [9.145, 4.493, 13.058], [8.242, 1.513, 16.345], [4.306, 8.962, 15.624], [5.249, 1.778, 19.363], [0.202, 5.751, 18.128], [3.917, 1.286, 13.837], [4.119, 3.029, 15.542]]}, "structure_after_r2SCAN": {"cell_angstrom": [10.5, 10.5, 29.0], "elements": "O O Si O O O O O O Si Si O Si Si Si O O O Si O O O Si O O O Si Si O O Si O O O Si O Si O O Si O O O O O Si O Si O Si Si O O Si Si Si O O O O O Si O O O O Si Si O O O O Hf O O Hf Hf O O Hf O O O Hf O O O O O O O O O Hf O O O Hf Hf O O Hf O Hf O O Hf O Hf O Hf O O O Hf O Hf Hf O O O O O Hf Hf O Hf Hf Hf Hf O O O O O O Hf O O O O Hf O O O Sr O Sr Sr Ca O O Sr Sr Ca O O O Sr O", "tags": "0111101110000010111110111110000101101110001000100110001101101110110101012112212111112221121122221122211112222121211112222211211211111122112222221111111111111111", "positions_angstrom": [[4.499, 5.243, 8.098], [2.25, 9.978, 11.973], [4.101, 3.918, 11.974], [6.22, 8.421, 16.869], [9.187, 2.195, 14.47], [5.368, 9.921, 7.927], [2.838, 2.854, 12.185], [9.123, 0.291, 10.412], [0.978, 4.71, 11.864], [0.792, 3.009, 8.748], [7.914, 2.068, 6.474], [8.447, 5.785, 8.607], [2.76, 0.124, 5.733], [0.438, 2.083, 5.963], [7.884, 6.556, 9.959], [2.792, 8.955, 5.32], [2.772, 6.143, 18.308], [8.68, 5.948, 11.184], [1.4, 3.232, 11.482], [1.853, 2.907, 9.922], [10.263, 8.746, 11.533], [0.823, 3.657, 5.578], [3.337, 8.914, 11.239], [6.075, 1.182, 9.923], [7.536, 9.266, 11.983], [7.967, 2.525, 11.23], [-0.347, 0.909, 14.567], [3.788, 9.513, 8.121], [1.086, 4.467, 8.029], [6.609, 2.054, 5.468], [2.963, 7.455, 6.151], [6.254, 3.782, 9.6], [4.731, 3.863, 5.843], [4.133, 4.807, 13.284], [5.271, 5.092, 9.544], [4.02, 1.155, 5.315], [0.333, 5.439, 16.389], [6.237, 6.37, 9.877], [4.779, 8.925, 12.036], [8.201, 5.135, 7.15], [9.337, 1.757, 5.72], [6.716, 5.608, 6.581], [0.066, 2.306, 11.731], [8.079, 3.522, 7.178], [2.84, 0.066, 7.352], [6.01, 0.874, 8.343], [6.324, 8.89, 14.261], [5.057, 2.26, 6.001], [9.622, 5.495, 6.38], [9.371, 1.871, 10.693], [6.424, 2.575, 10.698], [3.342, 8.028, 7.628], [1.396, 0.926, 5.273], [5.08, 5.308, 6.568], [0.808, 9.457, 12.667], [5.444, 9.211, 15.641], [7.493, 1.018, 7.664], [-0.05, 0.251, 13.087], [5.428, 2.991, 11.894], [1.676, 6.366, 6.168], [4.077, 4.828, 10.623], [6.128, 9.613, 12.772], [9.806, 2.773, 9.399], [4.261, 6.503, 5.77], [3.513, 9.519, 9.717], [8.381, 8.156, 9.816], [0.707, 5.04, 6.517], [8.786, 9.265, 10.97], [0.707, 1.94, 7.545], [9.457, -0.262, 15.459], [5.08, 1.998, 7.614], [5.825, 0.64, 12.939], [8.455, 4.169, 22.032], [1.446, 9.818, 19.92], [8.406, 9.542, 19.99], [3.203, 1.582, 23.137], [6.703, 1.583, 23.139], [4.997, 4.46, 19.982], [4.952, 5.532, 23.512], [1.936, 2.357, 16.715], [0.662, 1.699, 18.252], [5.078, 9.377, 19.956], [5.446, 6.933, 18.914], [5.088, 4.257, 15.015], [-0.301, 8.306, 21.756], [8.456, 2.727, 23.561], [3.203, 8.305, 21.752], [6.286, 2.88, 16.036], [6.96, 4.652, 14.355], [3.207, 5.583, 21.553], [3.421, 3.321, 17.907], [3.262, 8.779, 18.064], [6.697, 8.304, 21.754], [8.448, 9.418, 22.039], [6.701, 5.585, 21.553], [8.448, 0.283, 23.511], [1.264, 4.033, 19.877], [9.938, 3.356, 18.901], [4.951, 9.421, 22.042], [6.708, 3.055, 21.745], [1.452, 2.724, 23.555], [-0.364, 0.036, 19.308], [6.951, 0.175, 18.173], [6.752, 5.279, 19.22], [8.479, 4.372, 19.91], [-0.297, 5.586, 21.552], [4.956, 4.171, 22.03], [4.952, 0.286, 23.518], [-0.3, 6.828, 23.142], [9.5, 5.381, 15.36], [3.202, 6.829, 23.142], [1.235, 4.125, 16.127], [8.447, 7.973, 23.566], [1.142, 8.526, 13.894], [7.956, 4.197, 16.126], [-0.415, 9.063, 17.982], [6.738, 8.66, 19.0], [-0.299, 1.582, 23.135], [1.451, 5.529, 23.508], [3.205, 3.053, 21.743], [1.451, 0.283, 23.508], [-0.301, 0.334, 21.552], [7.943, 7.056, 19.132], [6.87, 1.464, 19.681], [6.698, 6.829, 23.143], [5.398, 0.307, 15.894], [4.195, 7.179, 17.418], [1.451, 9.416, 22.036], [4.905, 1.968, 17.359], [3.37, -0.182, 19.291], [3.095, 0.773, 17.414], [8.891, 1.719, 19.627], [7.033, 5.44, 17.219], [1.003, 6.859, 16.069], [3.209, 0.334, 21.554], [1.451, 7.972, 23.564], [3.106, 4.625, 19.381], [6.482, 3.018, 18.54], [6.699, 0.335, 21.555], [-0.297, 3.054, 21.741], [4.948, 7.976, 23.57], [1.455, 4.168, 22.03], [8.452, 5.531, 23.51], [4.954, 2.729, 23.556], [1.187, 1.169, 15.188], [0.625, 6.566, 10.473], [4.333, 5.791, 15.888], [1.498, 9.282, 16.392], [2.73, 6.751, 14.088], [-0.403, 6.958, 19.538], [2.63, 7.494, 11.338], [9.008, 2.905, 17.176], [8.829, 7.924, 16.191], [9.014, 4.322, 13.022], [7.744, 1.05, 16.149], [3.974, 8.536, 15.478], [4.767, 1.333, 19.308], [-0.313, 5.31, 17.893], [3.647, 0.891, 13.873], [3.76, 2.67, 15.484]]}, "run_times": ["melt and quench of 2 cells with the learned potential PET-MAD, 64 runs (160 atoms): 2,532 to 5,174 s each on 4 vCPUs (AMD EPYC, Intel Xeon).", "r²SCAN relaxation, 127 runs (160 atoms): 103 to 1,049 s each on 16 vCPUs (AMD EPYC, Intel Xeon).", "HSE06 single point, 4 runs (160 atoms): 415 to 643 s each on 16 vCPUs (AMD EPYC)."]}